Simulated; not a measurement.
{"film": "amorphous In₂O₃", "defect": "an oxygen vacancy", "method": "Plane-wave PAW DFT in VASP 6.6.1, with the potentials In_d, Ga_d_GW, Zn, O and H, at 450 eV, in a periodic amorphous cell of about 72 metal atoms, made self-consistent at the one k-point (¼, ¼, ¼). Each run begins with a rough one in PBEsol, which in a charged cell gives a BRMIX warning, as it starts from neutral atoms. Every run is a single point at a structure that r²SCAN relaxed in our DFT code, in a cell that a learned potential had quenched. A defect's structure is a minimum from a search about one site. It needn't be the lowest there, nor its charge the stable one. The cell has one defect for about 100 O, and a uniform background cancels any charge. Its O are matched to the perfect film's by the least movement, which also names any vacant site, and a distance from the defect is from the nearest of that site and its H. r²SCAN and LAK are meta-GGAs, and HSE06 is a screened hybrid. A hyperfine coupling, as ESR or ENDOR sees it, is between the cell's one unpaired electron and a nucleus, with the atoms at rest, scalar relativity and no spin–orbit coupling. It has an isotropic (Fermi contact) part and a dipolar one, and its principal values include both. The core's polarisation is included for O, and left out for the metals. The nuclear g-factors are 5.586 for ¹H, −0.758 for ¹⁷O, 1.231 for ¹¹⁵In, 1.344 for ⁶⁹Ga and 0.350 for ⁶⁷Zn, from PySCF's table. An atom's spin is that within its own sphere, so the atoms' spins add up to less than one, and H's small sphere holds only about 37% of a neutral H atom's. The spread is the share of the atoms over which the spin lies, by the participation ratio of their spins' sizes. The pattern's standard deviation is that in field of all the ESR lines together, resolved splittings included, from the couplings of all the cell's In, Ga and H, taken as those isotopes, over all directions, at a g of 2 and in a much greater field. It isn't one line's width, and where one nucleus gives most of it, ESR may see separate lines. In, Ga and Zn count as bonded to O within 2.65, 2.35 and 2.5 Å, and to H within 2.45, 2.2 and 2.25, and H to O within 1.3. Sites with no such form, which can be most of them, give no value. Two sites that lead to one form count once, and a quantity is over those that have it in all its methods.", "film's_making": "The film is modelled by 7 cubic, periodic and stoichiometric cells of 180 atoms, with no surface and no hydrogen of their own. A learned potential cooled each from a melt, at 30 K/ps from 1,900 to 700 K, at no pressure. Most compositions were cooled more slowly, but those like this one then tend to crystallise. 5 more of this film's cells were dropped for beginning to crystallise. r²SCAN relaxed the cells to zero pressure, though a cube keeps a shear stress of about 1 GPa, and aged them: it put a vacancy (neutral, and +2) or a proton at each O, or a hydride beside each metal atom, relaxed, undid that and relaxed again, and kept any form that was over 0.04 eV lower with no O–O or metal–metal bond. A wider search can still find lower ones. A sputtered or ALD film isn't made so, and its structure may differ.", "known_errors": "Such a form is almost never the stable one, and many sites have none. Of about 2,100, 99% lay over the mean of the two neighbouring charges in HSE06, and a neutral H atom by 1.7 to 3.2 eV. In eight small radicals in r²SCAN, each element's largest principal values were on average within 3% of those of PySCF with all electrons. In another, whose spin lies in a p orbital of O, r²SCAN's isotropic part there was 50% too large, and HSE06's 4%. At a Zn with spin in its d shell, the core's term that is left out can exceed the isotropic coupling. In six defects' cells in r²SCAN, four k-points moved the largest isotropic coupling by at most 3%, though in three the gap closed, so a larger cell, which wasn't tried, might not hold the electron so. LAK's and HSE06's values are at r²SCAN's structure, and would differ at their own. No second code has repeated a film.", "lab_check": "Against the largest principal values at ten nuclei, of interstitial Zn in ZnSe, H in CaF₂, muonium in MgO and the radicals ZnH, GaO and InO, HSE06's median miss was 5%, with eight within 30%, which passes our bars of 15% and three quarters. r²SCAN's was 5%, and LAK's 6%. But the only Ga and In among them, in GaO and InO, were 46 and 68% too small in HSE06, 30 and 44% in r²SCAN, and 10 and 12% in LAK. We found no measured coupling of a vacancy, or in a film.", "summary_of": "Hyperfine couplings", "density_g/cm³": 6.77, "cells": 4, "the standard deviation of the whole ESR pattern at charge +1, in mT": {"values": 6, "how_many_of_those_are_of_a_form_that": {"is shallow in r²SCAN, and may ionise in a larger cell": 5}, "mean": {"r²SCAN": 270.8, "LAK": 275.5, "HSE06": 292.5}, "standard_deviation": {"r²SCAN": 65.0, "LAK": 71.0, "HSE06": 71.3}, "least": {"r²SCAN": 201.7, "LAK": 200.8, "HSE06": 216.1}, "most": {"r²SCAN": 357.0, "LAK": 372.9, "HSE06": 386.5}}, "¹¹⁵In's isotropic coupling at the metal with the most spin at charge +1, in MHz": {"values": 6, "how_many_of_those_are_of_a_form_that": {"is shallow in r²SCAN, and may ionise in a larger cell": 5}, "mean": {"r²SCAN": 2450, "LAK": 2523, "HSE06": 2656}, "standard_deviation": {"r²SCAN": 745, "LAK": 796, "HSE06": 810}, "least": {"r²SCAN": 1735, "LAK": 1753, "HSE06": 1871}, "most": {"r²SCAN": 3465, "LAK": 3626, "HSE06": 3754}}}